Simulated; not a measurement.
{"formula": "NpOF3", "space_group": "C2/m", "property": "relaxed structure and formation energy", "method": {"name": "r²SCAN+rVV10", "program": "dft", "known_error": "On compounds of Pa to Cm in our tests, with or without rVV10, it missed over 50 measured formation enthalpies by 0.07 to 0.08 eV per atom and 147 volumes by 2.2% on average."}, "notes": ["The values with spin–orbit coupling rest on a further run, with no atom moved and the spins started along c. All the others leave it out. With Pa to Cm we haven't tested the coupling's effect on the formation energy against measurement, and it can differ much between functionals and between programs.", "The hull is built from a list of measured and predicted phases of these elements, in the same method. Most of those were relaxed by a learned potential and then loosely by DFT, which in a few left the potential's cell as it was.", "In our tests the cohesive energies of Th to Cm missed by up to 1 eV per atom.", "A label such as F1 counts that element's sites, in the structure's order.", "The formation energy is relative to α-Np, O₂ molecules and F₂ molecules.", "Our list of phases has no other structure of this formula, so none was compared.", "A partly filled 5f shell has several states in r²SCAN, and a calculation can end in one that is up to 0.1 eV per atom above the lowest, with another gap and another ranking of the magnetic orders.", "The moments on neptunium are the spins alone, without the orbital moment, which opposes the spin and is usually as large or larger. The real moments on neptunium, and their order, may be quite different, or they may vanish.", "Neptunium has no stable isotope, so this crystal is radioactive.", "With spin–orbit coupling a gap in r²SCAN+rVV10 is usually too narrow, so it needn't be nearer the real one than the gap without.", "r²SCAN+rVV10 can choose the wrong magnetic order, or give one to a crystal that really has none."], "caution": "Some of these results are doubtful; see the notes after them.", "structure": {"cell": {"a": 8.67, "b": 7.241, "c": 6.33, "beta": 131.69}, "sites": [["Np", "4i", 0.2377, 0, 0.0719], ["O", "4i", 0.0413, 0, 0.231], ["F", "4i", 0.4488, 0, 0.64], ["F", "8j", 0.2322, 0.3, 0.1751]], "relaxed_in": "r²SCAN+rVV10", "before_relaxation": {"source": "a calculated one from the Alexandria database", "space_group": "C2/m", "cell": {"a": 8.832, "b": 7.39, "c": 6.556, "beta": 129.8}, "sites": [["Np", "4i", 0.2165, 0, 0.0332], ["O", "4i", 0.0574, 0, 0.2325], ["F", "4i", 0.4894, 0, 0.6951], ["F", "8j", 0.2473, 0.2932, 0.1851]]}}, "values": {"formation_energy_eV_per_atom": -3.516, "energy_above_hull_meV_per_atom": 107, "cohesive_energy_eV_per_atom": 5.6, "band_gap_eV": 1.44, "gap_is_direct": false, "least_direct_gap_eV": 1.47, "density_g_per_cm3": 6.94, "volume_Å3_per_atom": 14.84, "magnetic_order": "ferromagnetic", "kind_of_order_is_decided_in_this_method": false, "net_moment_μB_per_formula_unit": 2.0, "formation_energy_with_spin_orbit_eV_per_atom": -3.536, "band_gap_with_spin_orbit_eV": 1.3, "dimensions_of_bonding": 3, "is_polar": false, "nearest_neighbours_Å": {"Np–O": 1.83, "Np–F": 2.03}, "neighbours": {"Np": "2 O at 1.83 and 2.49 Å and 6 F (5 at 2.03 to 2.28 and 1 at 2.74 Å)", "O": "2 Np at 1.83 and 2.49 Å (111° apart)", "F1": "2 Np at 2.03 and 2.74 Å (120° apart)", "F2": "2 Np at 2.27 and 2.28 Å (112° apart)"}, "shortest_distances_of_other_pairs_Å": {"Np–Np": 3.58}, "lowest_mixture_of_other_formulas": [{"formula": "NpF4", "space_group": "C2/c", "share_of_atoms": 0.5, "formation_energy_eV_per_atom": -3.992, "structure_is_from": "the Materials Project"}, {"formula": "NpO2F2", "space_group": "R-3m", "share_of_atoms": 0.5, "formation_energy_eV_per_atom": -3.255, "structure_is_from": "the Materials Project"}], "energy_above_that_mixture_meV_per_atom": 107}, "notes_on_the_results": {"notes": ["DFT reaches this structure both by itself and after a learned potential has taken the relaxation's first steps. No distortion of lower symmetry was looked for, except any that an order of spins or orbitals brings, so the crystal may be unstable against one.", "Another state ties with parallel spins, which are shown by convention.", "The lowest orders that were compared lie within 1 meV per magnetic atom of each other, so in this method the crystal would order only below about 10 K, if at all, unless other pairs of spins couple more strongly.", "Through its 2 O and 6 F, Np shares edges with 4 Np.", "The crystal's strongest bonds, judged by their lengths, formed layers before its relaxation, and now form a three-dimensional network. A bond that joins them, Np–F, has shortened from 3.35 to 2.74 Å.", "The magnetic order is undecided, since the lowest states are too close to rank with confidence.", "The gap depends on the order: in r²SCAN+rVV10 and on the same k-points, another state, with opposed spins and no net moment, has a gap that is 0.32 eV wider.", "The band gap is indirect, from Γ to the zone-boundary point k = (1, 0, −0.5). Both edges of the gap belong to the majority spin. The least direct gap within one spin lies at the zone-boundary point k = (0, 0, 0.5). r²SCAN puts the filled 5f levels of neptunium too high and the empty ones too low, so the real gap may be much wider than r²SCAN's, as it was by 1.5 to 2 eV in our tests of three dioxides. Here k is in the reciprocal axes of the conventional cell."]}, "run_times": {"relaxation_and_ground_state": ["The learned potential PET-OMat, first guess at the structure, which DFT may not use (10 atoms): 12 s on 4 vCPUs (AMD EPYC).", "r²SCAN+rVV10 single point, 14 runs: from 21 s (10 atoms, 45 k-points, light settings) to 77 s (20 atoms, 24 k-points, spin-polarised, light settings) on 4 vCPUs (Intel Xeon), summing to 12 min.", "r²SCAN+rVV10 single point, 20 runs: from 13 s to 89 s (both of those: 20 atoms, 24 k-points, spin-polarised, light settings) on 16 vCPUs, summing to 14 min.", "r²SCAN+rVV10 relaxation, unconverged (10 atoms, 48 k-points, spin-polarised, 30 steps): 5.7 min on 16 vCPUs (Intel Xeon).", "r²SCAN+rVV10 relaxation, 3 runs (10 atoms, spin-polarised): from 17 s (4×4×4 k-mesh, 2 steps) to 83 s (36 k-points, 9 steps) on 16 vCPUs (Intel Xeon), summing to 2.1 min.", "r²SCAN+rVV10 single point with band energies, 2 runs (10 atoms, 294 k-points, spin-polarised): 23 s (bands at 126 k-points) and 38 s (bands at 31 k-points) on 16 vCPUs.", "r²SCAN+rVV10 single point with band energies (10 atoms, 45 k-points, bands at 18 k-points, spin-polarised): 62 s on 4 vCPUs (Intel Xeon).", "r²SCAN+rVV10+SOC single point with band energies, 2 runs (10 atoms, 45 k-points): 59 s (bands at 18 k-points) and 3.4 min (with a search for the band edges over many further k-points) on 16 vCPUs (Intel Xeon).", "Together these used 8.2 vCPU-hours."]}}